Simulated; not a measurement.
{"formula": "SrMgF4", "space_group": "Cmc2_1", "property": "spin–orbit splittings at the band edges", "method": {"name": "r²SCAN with spin–orbit coupling", "program": "dft", "known_error": "In our tests on 11 semiconductors with no atom heavier than tellurium, r²SCAN's split-off energies were typically 5% under the measured ones (in Carrier and Wei, arXiv:cond-mat/0403409), while its gaps are usually too narrow, and its spin splittings have had only one test against measurement (Sakano et al., arXiv:1205.3005)."}, "notes": ["The bands, and so the gap, were made self-consistent with spin–orbit coupling, with no atom moved.", "Coordinates of k are in the reciprocal axes of the conventional cell.", "The remaining notes are on the crystal's structure and ground state.", "The gap of a halide in r²SCAN is typically 25 to 35% too narrow, by our tests."], "values": {"r²SCAN_gap_without_the_coupling_eV": 7.75, "r²SCAN_gap_with_the_coupling_eV": 7.75, "valence_top_at": "near k = (0.5, 0.5, 0.25)", "conduction_bottom_at": "Γ", "valence_spin_splitting_meV": 6, "conduction_spin_splitting_meV": 0, "conduction_spin_splitting_coefficient_α_eV_Å": "under 0.05"}, "structure": {"cell": {"a": 3.943, "b": 14.401, "c": 5.61}, "sites": [["Sr", "4a", 0, 0.1578, 0], ["Mg", "4a", 0, 0.4156, 0.0533], ["F", "4a", 0, 0.0844, 0.5745], ["F", "4a", 0, 0.2983, 0.2458], ["F", "4a", 0, 0.3383, 0.7685], ["F", "4a", 0, 0.4658, 0.3891]], "relaxed_in": "r²SCAN", "starting_structure": "a measured one from the Crystallography Open Database"}, "ground_state": {"method": "r²SCAN", "program": "dft", "energy_above_hull_meV_per_atom": 18, "magnetic_order": "none"}, "notes_on_the_results": {"notes": ["Without the coupling, neither edge is a threefold level that lies clear of the other bands, so no split-off energy is given.", "Spins at the valence edge: the band's two branches lie 5.6 meV apart. The edge is a valley away from the k-points at which time reversal makes them meet, so it has no Rashba coefficient.", "Spins at the conduction edge: the band's two branches lie within 1 meV of each other. Near Γ they have no splitting that is linear in k, or one with a coefficient under 0.05 eV Å."]}, "run_times": {"this_property": ["r²SCAN+SOC single point with band energies (12 atoms, 60 k-points, with a search for the band edges): 64 s on 16 vCPUs (AMD EPYC)."]}}